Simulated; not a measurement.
{"formula": "Cs3LiTh2Se6", "space_group": "C2/m", "property": "electric field gradients and quadrupole couplings", "method": {"name": "r²SCAN+rVV10", "program": "dft", "known_error": "In our tests on 74 crystals, 83 quadrupole couplings of various elements lay typically 10% from the measured ones, and within 25% four times in five, though small ones can be far off."}, "notes": ["The gradients are for atoms at rest. Vzz is the tensor's principal value of largest size. A coupling is the size of eQVzz/h, for the isotope's tabulated quadrupole moment Q (Stone, IAEA, INDC(NDS)-0833, 2021). A site's number counts its element's sites in the structure's order.", "Spin–orbit coupling is left out, which can move the gradients at and beside Th. In our tests it moved some heavy elements' by next to nothing, and Bi's in Bi₂Se₃ by over half.", "We haven't compared a gradient at Th with measurement, so the known error doesn't cover it.", "The remaining notes are on the crystal's structure and ground state.", "The gap in r²SCAN+rVV10 is typically 20 to 30% too narrow, by our tests."], "values": {"sites": {"Cs1": {"Vzz_1e21_V_per_m2": -13.8, "asymmetry": 0.12, "isotope": "133Cs", "quadrupole_coupling_size_MHz": 1.14, "highest_NQR_line_MHz": 0.245}, "Cs2": {"Vzz_1e21_V_per_m2": -13.8, "asymmetry": 0.04, "isotope": "133Cs", "quadrupole_coupling_size_MHz": 1.14, "highest_NQR_line_MHz": 0.244}, "Li": {"Vzz_1e21_V_per_m2": 0.028, "asymmetry": 0.66, "Vzz_axis": "at 71° to its shortest bond (to Se)", "isotope": "7Li", "quadrupole_coupling_size_MHz": 0.027, "highest_NQR_line_MHz": 0.014}, "Th": {"Vzz_1e21_V_per_m2": 9.45, "asymmetry": 0.12, "isotope": "229Th", "quadrupole_coupling_size_MHz": 711, "highest_NQR_line_MHz": 213}, "Se1": {"Vzz_1e21_V_per_m2": 1.89, "asymmetry": 0.39}, "Se2": {"Vzz_1e21_V_per_m2": 1.66, "asymmetry": 0.74}}}, "structure": {"cell": {"a": 7.492, "b": 13.009, "c": 8.662, "beta": 106.5}, "sites": [["Cs", "2a", 0, 0, 0], ["Cs", "4g", 0, 0.3419, 0], ["Li", "2d", 0, 0.5, 0.5], ["Th", "4h", 0, 0.1671, 0.5], ["Se", "4i", 0.2198, 0, 0.6854], ["Se", "8j", 0.2368, 0.3265, 0.6922]], "relaxed_in": "r²SCAN+rVV10", "starting_structure": "a calculated one from the Alexandria database"}, "ground_state": {"method": "r²SCAN+rVV10", "program": "dft", "energy_above_hull_meV_per_atom": 23, "magnetic_order": "none"}, "run_times": {"this_property": ["r²SCAN+rVV10 single point with electric field gradients (12 atoms, 100 k-points): 11 s on 16 vCPUs (Intel Xeon)."]}}